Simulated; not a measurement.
{"formula": "TaNiPdPt", "space_group": "I-4m2", "property": "plasma frequency and Fermi velocity", "method": {"name": "r²SCAN", "program": "The DFT code and BoltzTraP2 26.3.1", "known_error": "In our tests on 28 metals, its plasma frequencies missed the measured ones by 13% in the median and were mostly too high, most of all in the magnets Fe and FeSn, at 1.7 and 2.6 times the measured."}, "notes": ["BoltzTraP2 interpolated the bands from 301 irreducible k-points. The sums over the Fermi surface are at 300 K, without spin–orbit coupling. The plasma frequency is Drude's, unscreened. All electrons are taken to have one mean free path λ, which isn't calculated. Correlations that make electrons heavier are left out."], "values": {"plasma_frequency_eV": 4.23, "rms_fermi_velocity_1e5_m_per_s": 5.16, "resistivity_times_mean_free_path_1e-16_ohm_m2": 14.8, "lowest_plasma_frequency_eV": 4.08, "highest_plasma_frequency_eV": 4.52, "resistivity_times_mean_free_path_along_best_axis_1e-16_ohm_m2": 12.5, "resistivity_times_mean_free_path_along_worst_axis_1e-16_ohm_m2": 16.4}, "structure": {"cell": {"a": 3.835, "c": 7.799}, "sites": [["Ta", "2a", 0, 0, 0], ["Ni", "2b", 0, 0, 0.5], ["Pd", "2c", 0, 0.5, 0.25], ["Pt", "2d", 0, 0.5, 0.75]], "relaxed_in": "r²SCAN", "starting_structure": "a calculated one from the Alexandria database"}, "ground_state": {"method": "r²SCAN", "program": "dft", "energy_above_hull_meV_per_atom": 26, "magnetic_order": "none"}, "notes_on_the_results": {"notes": ["The plasma frequency is 4.08 eV in the ab plane and 4.52 along c, with a root mean square of 4.23. On their own k-mesh, these sums have 0.37 states per eV and atom at the Fermi level.", "The resistivity times λ is 16.4 × 10⁻¹⁶ Ω m² in the ab plane and 12.5 along c, with a harmonic mean of 14.8."]}, "run_times": {"this_property": ["r²SCAN single point with band energies, 3 runs (4 atoms, 800 k-points): from 12 s (bands at 114 k-points) to 21 s (bands at 320 k-points) on 4 vCPUs (AMD EPYC), summing to 54 s.", "BoltzTraP2, band interpolation and Boltzmann transport, 2 runs (4 atoms, 4 bands): 8 s (114 irreducible k-points) and 8 s (301 irreducible k-points) on 4 vCPUs (Intel Xeon).", "Together these used 4.7 vCPU-minutes."]}}